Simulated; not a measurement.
{"formula": "HfV6Sn6", "space_group": "P6/mmm", "property": "relaxed structure and formation energy", "method": {"name": "r²SCAN", "program": "dft", "known_error": "On magnetic metals in our tests, it missed measured formation enthalpies by 0.08 eV per atom and volumes by 2% on average. Its competing phases and elements may have used any of our builds. Put on one zero, their energies agreed within 0.13 meV per atom in nine of ten, but about one magnetic run in fifty ended in another state."}, "notes": ["A learned potential took the relaxation's first steps, and DFT finished it. No distortion of lower symmetry was looked for, except any that an order of spins or orbitals brings, so the crystal may be unstable against one.", "The values with spin–orbit coupling rest on a further run, with no atom moved and the spins started along c. All the others leave it out.", "The hull is built from a list of measured and predicted phases of these elements, in the same method. Most of those were relaxed by a learned potential and then loosely by DFT, which in a few left the potential's cell as it was.", "In our tests the cohesive energies of 22 transition metals missed by 0.4 eV per atom on average, and a compound carries its elements' errors in proportion.", "The states at the Fermi level are averaged over about 0.1 eV.", "A label such as Sn1 counts that element's sites, in the structure's order.", "The formation energy is relative to hcp Hf, bcc V and grey Sn.", "Our list of phases has no other structure of this formula, so none was compared.", "r²SCAN puts grey tin, the reference for Sn, about 0.1 eV per atom too far below white tin, the metal (against the real difference in Mehl et al., arXiv:2010.07168). So a metal's formation energy can be about 0.1 eV too high for each Sn atom, as our fit to measured intermetallics also finds, with a wide scatter. That changes its energy above the hull only where elemental Sn is a competing phase."], "caution": "Some of these results are doubtful; see the notes after them.", "structure": {"cell": {"a": 5.451, "c": 9.178}, "sites": [["Hf", "1a", 0, 0, 0], ["V", "6i", 0.5, 0, 0.2463], ["Sn", "2c", "1/3", "2/3", 0], ["Sn", "2d", "1/3", "2/3", 0.5], ["Sn", "2e", 0, 0, 0.328]], "relaxed_in": "r²SCAN", "before_relaxation": {"source": "a guess, made by putting other elements into another crystal's structure, and relaxing or resizing it with learned potentials", "space_group": "P6/mmm", "cell": {"a": 5.415, "c": 9.201}, "sites": [["Hf", "1a", 0, 0, 0], ["V", "6i", 0.5, 0, 0.2471], ["Sn", "2c", "1/3", "2/3", 0], ["Sn", "2d", "1/3", "2/3", 0.5], ["Sn", "2e", 0, 0, 0.3187]]}}, "values": {"formation_energy_eV_per_atom": -0.202, "energy_above_hull_meV_per_atom": 0, "cohesive_energy_eV_per_atom": 4.35, "band_gap_eV": 0.0, "states_at_fermi_level_per_eV_per_atom": 0.41, "unenhanced_sommerfeld_coefficient_mJ_per_K2_per_mol_of_atoms": 0.96, "density_g_per_cm3": 8.41, "volume_Å3_per_atom": 18.16, "magnetic_order": "ferrimagnetic", "kind_of_order_is_decided_in_this_method": false, "net_moment_μB_per_formula_unit": 0.77, "formation_energy_with_spin_orbit_eV_per_atom": -0.201, "band_gap_with_spin_orbit_eV": 0.0, "states_at_fermi_level_with_spin_orbit_per_eV_per_atom": 0.4, "dimensions_of_bonding": 3, "is_polar": false, "nearest_neighbours_Å": {"V–V": 2.73, "V–Sn": 2.75, "Hf–Sn": 3.01}, "neighbours": {"Hf": "8 Sn (2 at 3.01 and 6 at 3.15 Å) and 12 V at 3.54 Å", "V": "4 V at 2.73 Å, 6 Sn (2 at 2.75, 2 at 2.81 and 2 at 2.83 Å) and 2 Hf at 3.54 Å [distorted icosahedron]", "Sn1": "6 V at 2.75 Å, 3 Hf at 3.15 Å and 3 Sn at 3.15 Å", "Sn2": "6 V at 2.81 Å and 9 Sn (3 at 3.15 and 6 at 3.52 Å)", "Sn3": "6 V at 2.83 Å, 1 Hf at 3.01 Å and 7 Sn (1 at 3.16 and 6 at 3.52 Å)"}, "lowest_mixture_of_other_formulas": [{"formula": "V2Sn", "space_group": "I4/mmm", "share_of_atoms": 0.462, "formation_energy_eV_per_atom": -0.17, "structure_is_from": "OQMD"}, {"formula": "HfV2Sn", "space_group": "Fm-3m", "share_of_atoms": 0.308, "formation_energy_eV_per_atom": -0.328, "structure_is_from": "our own calculations"}, {"formula": "Sn", "share_of_atoms": 0.231}], "energy_above_that_mixture_meV_per_atom": -22}, "notes_on_the_results": {"notes": ["The relaxed crystal is itself among the listed phases, one built by analogy with a form of HfMn₆Sn₆.", "The magnetic order is undecided, since the lowest states are too close to rank with confidence. Only some starts reach its moments, and DFT often gives such a metal moments that the real one lacks, so this one's may not be real.", "In its magnetic order, a distortion strains the crystal by up to 0.2%, which is averaged out in the structure that is given."]}, "run_times": {"relaxation_and_ground_state": ["The learned potential PET-OMat, first guess at the structure, which DFT may not use (13 atoms): 15 s on 4 vCPUs (AMD EPYC).", "r²SCAN single point, 11 runs (13 atoms): from 15 s (196 k-points, light settings) to 37 s (196 k-points, spin-polarised, light settings) on 4 vCPUs (Intel Xeon), summing to 4.6 min.", "r²SCAN single point, 11 runs (spin-polarised): from 20 s (13 atoms, 196 k-points, light settings) to 3.1 min (26 atoms, 300 k-points) on 16 vCPUs (Intel Xeon), summing to 10 min.", "r²SCAN relaxation, 4 runs: from 13 s (13 atoms, 196 k-points, 5 steps) to 72 s (26 atoms, 90 k-points, spin-polarised, 5 steps) on 16 vCPUs (Intel Xeon), summing to 2.4 min.", "r²SCAN single point (13 atoms, 75 k-points, spin-polarised): 81 s on 4 vCPUs (Intel Xeon).", "r²SCAN single point with band energies (13 atoms, 600 k-points, bands at 154 k-points, spin-polarised): 89 s on 16 vCPUs (Intel Xeon).", "r²SCAN single point with density of states (13 atoms, 108 k-points, 864-point k-mesh for the density of states, spin-polarised): 18 s on 16 vCPUs (AMD EPYC).", "r²SCAN+SOC single point with density of states (13 atoms, 108 k-points, 864-point k-mesh for the density of states): 80 s on 16 vCPUs (Intel Xeon).", "Together these used 4.6 vCPU-hours."]}}